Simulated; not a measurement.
{"formula": "Co4Si", "space_group": "I4/m", "property": "magnetic moments under pressure", "method": {"name": "r²SCAN, from cells of slightly less and more volume with the shape and atoms relaxed, at 0 K", "program": "dft", "known_error": "In our tests of r²SCAN on three strongly magnetic metals, the net moment's fall with pressure was within 12% of the measured one in two of them, but three times too small in YFe₂, and in 29 crystals whose d ln m/d ln V was 1 or more, another meta-GGA found no magnetic order in half, and typically differed by a factor of two in the rest."}, "notes": ["The remaining notes are on the crystal's structure and ground state.", "r²SCAN puts the magnetic metals Cr, Fe and Co too low in energy beside many of their compounds, so one that has been made can seem unstable, most of all where that element is among its competing phases.", "r²SCAN can give a metal moments that are too large, or that the real one lacks, and can choose the wrong order."], "caution": "The crystal's structure or ground state is in some doubt; see the notes after the results.", "values": {"log_moment_slope_with_log_volume": 0.74, "hydrostatic_bulk_modulus_GPa": 179}, "structure": {"cell": {"a": 5.488, "c": 3.594}, "sites": [["Co", "8h", 0.1972, 0.3969, 0], ["Si", "2a", 0, 0, 0]], "relaxed_in": "r²SCAN", "starting_structure": "a calculated one from the Alexandria database"}, "ground_state": {"method": "r²SCAN", "program": "dft", "energy_above_hull_meV_per_atom": 84, "magnetic_order": "ferromagnetic"}, "notes_on_the_results": {"notes": ["With 2% less and more volume (steps of 0.02 in ln V), and the shape and atoms relaxed, in the same magnetic order, the pressure changes by +3.69 and −3.45 GPa, which is a bulk modulus of 179 GPa. Each 1% of volume changes a by 0.33% and c by 0.34%.", "The integral of the spin density's size, which is 1.43 μB per atom, changes by −1.51% when squeezed and by +1.45% when stretched, so d ln m/d ln V is 0.74. The net moment changes by −0.132 and +0.124 μB per formula unit.", "The remaining notes are on the crystal's structure and ground state.", "Another structure of this formula, one from Alexandria in space group P-1, lies 11 meV per atom below the crystal."]}, "run_times": {"this_property": ["r²SCAN relaxation in a fixed cell, 7 runs (5 atoms, 2,048 k-points, spin-polarised): from 13 s (1 step) to 20 s (3 steps) on 16 vCPUs (AMD EPYC), summing to 2.1 min."]}}